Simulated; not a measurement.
{"formula": "GdB12", "space_group": "Fm-3m", "property": "surface energy and work function", "of": {"face": "(1 1 0)", "termination": "half a plane of GdB2, with 5 B at 0.89 Å beneath it as cut"}, "method": {"name": "r²SCAN on a slab", "program": "dft", "known_error": "In our r²SCAN tests on four faces of Fe and Ni, work functions were 0.25 to 1.0 eV too low, and Fe's mean surface energy matched measurement; other magnets' are untested."}, "notes": ["The slab was started in the crystal's magnetic order, and no other was tried at the face.", "The surface stress is rough: in our test on one face of a metal, it went from 0.8 to 1.9 N/m with the mesh and the thickness.", "The moments are sizes, for each element's outermost atoms, however deep those lie. Each is within a sphere whose radius is about 0.4 of its atom's shortest bond, so a change in that bond at the face changes the value by that alone.", "The cut leaves half of one plane on each side, and a face that ends in a whole plane can have very different values.", "The slab is bare and stoichiometric. A learned potential (PET-OMat, with Tb for Gd) chose its cut and starting positions, from which r²SCAN relaxed it. A reconstruction may have been missed, and no other thickness was tried.", "The remaining notes are on the crystal's structure and ground state.", "r²SCAN can choose the wrong magnetic order in a metal."], "values": {"surface_energy_J_per_m2": 2.92, "work_function_eV": 4.02, "tensile_surface_stress_averaged_over_directions_N_per_m": 0.5, "outer_atoms_move_out_from_slab_middle_A": {"B": -0.15, "Gd": -0.07}, "moment_within_spheres_of_topmost_atoms_μB": {"Gd": 6.94}, "their_moment_within_spheres_in_the_crystal_μB": {"Gd": 6.96}}, "structure": {"cell": {"a": 7.509}, "sites": [["Gd", "4a", 0, 0, 0], ["B", "48i", 0.5, 0.1688, 0.1688]], "relaxed_in": "r²SCAN", "starting_structure": "a calculated one from the Materials Project", "slab": {"atoms": 104, "thickness_A": 10.6, "surface_cell": {"a": 9.2, "b": 9.2, "gamma": 109.5}}}, "ground_state": {"method": "r²SCAN", "program": "dft", "energy_above_hull_meV_per_atom": 14, "magnetic_order": "antiferromagnetic"}, "notes_on_the_results": {"notes": ["The cut breaks 35.1 Gd–B (2.79 Å) and 22.6 B–B (1.73 to 1.79 Å) bonds per nm², for the two new faces together.", "Another cut of this face gives 2.93 J/m², as the mean of its two sides."]}, "run_times": {"this_property": ["The learned potential PET-OMat, first guess at the structure, which DFT may not use (26 atoms): 10 s on 4 vCPUs (AMD EPYC).", "The learned potential PET-OMat, screening and relaxations of candidate slabs, 6 runs: from 8 s (at most 96 atoms) to 6.5 min (at most 200 atoms, 3 faces) on 16 vCPUs (AMD EPYC), summing to 15 min.", "r²SCAN relaxation in a fixed cell, 4 runs (spin-polarised, cell with vacuum): from 43 s (52 atoms, 49 k-points, 6 steps) to 9.0 min (104 atoms, 16 k-points, 15 steps) on 16 vCPUs, summing to 19 min.", "r²SCAN single point, 7 runs (spin-polarised): from 17 s (26 atoms, 968 k-points) to 6.7 min (104 atoms, 36 k-points, cell with vacuum) on 16 vCPUs, summing to 21 min.", "Together these used 15 vCPU-hours.", "These runs were for 4 cuts of its faces together."]}}